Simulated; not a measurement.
{"formula": "C18H6Ag2N14", "space_group": "P2_1/c", "property": "relaxed structure and formation energy", "method": {"name": "r²SCAN+rVV10", "program": "dft", "known_error": "On molecular and organic crystals with hydrogen in our tests, none with a Hubbard U, it put 14 formation energies 0.1 eV per atom below their measured enthalpies, and made volumes 5% too small, on average. Its competing phases and elements may have used any of our builds. Put on one zero, their energies agreed within 0.13 meV per atom in nine of ten, but about one magnetic run in fifty ended in another state."}, "notes": ["The hull is built from a list of measured and predicted phases of these elements, in the same method. Most of those were relaxed by a learned potential and then loosely by DFT, which in a few left the potential's cell as it was.", "In our tests the cohesive energies of 22 transition metals missed by 0.4 eV per atom on average, and a compound carries its elements' errors in proportion.", "An organic compound can lie far above the hull and still keep, since its bonds change only over high barriers.", "The groups are judged by their atoms' distances, and leave out bonds to metals.", "A label such as C1 counts that element's sites, in the structure's order.", "The formation energy is relative to fcc Ag, graphite, N₂ molecules and H₂ molecules.", "Our list of phases has no other structure of this formula, so none was compared."], "caution": "Some of these results are doubtful; see the notes after them.", "values": {"formation_energy_eV_per_atom": 0.324, "energy_above_hull_meV_per_atom": 420, "cohesive_energy_eV_per_atom": 5.33, "band_gap_eV": 0.95, "gap_is_direct": true, "least_direct_gap_eV": 0.95, "density_g_per_cm3": 2.23, "volume_Å3_per_atom": 11.83, "magnetic_order": "none", "covalent_groups_of_non_metals_per_formula_unit": {"C4N3": 2, "C10H6N8": 1}, "dimensions_of_bonding": 2, "is_polar": false, "nearest_neighbours_Å": {"C–H": 1.08, "C–N": 1.16, "N–N": 1.32, "C–C": 1.38, "Ag–N": 2.23}, "neighbours": {"Ag": "5 N at 2.23 to 2.52 Å", "C1": "3 C at 1.40 Å", "C2, C3 and C4": "1 N at 1.16 to 1.17 Å and 1 C at 1.40 Å (N–C–C 178 to 179°)", "C5 and C8": "1 H at 1.08 to 1.09 Å, 1 N at 1.33 to 1.34 Å and 1 C at 1.38 to 1.39 Å (N–C–C 121 to 122°)", "C6": "1 H at 1.08 Å and 2 C at 1.38 and 1.39 Å (C–C–C 117°)", "C7 and C9": "2 N at 1.33 to 1.34 Å (125 to 126° apart) and 1 C at 1.48 Å", "N1, N2 and N3": "1 C at 1.16 to 1.17 Å and 1 Ag at 2.23 to 2.39 Å (C–N–Ag 126 to 165°)", "N4": "2 C at 1.34 Å (117° apart) and 1 Ag at 2.31 Å", "N5": "1 N at 1.32 Å, 1 C at 1.34 Å (N–N–C 118°) and 1 Ag at 2.52 Å", "N6": "1 N at 1.32 Å and 1 C at 1.34 Å (N–N–C 117°)", "N7": "2 C at 1.33 Å (116° apart)", "H1, H2 and H3": "1 C at 1.08 to 1.09 Å"}, "lowest_mixture_of_other_formulas": [{"formula": "C3H6N6", "space_group": "P2_1/c", "share_of_atoms": 0.375, "formation_energy_eV_per_atom": -0.23}, {"formula": "C", "share_of_atoms": 0.375}, {"formula": "N2", "space_group": "P4_2/mnm", "share_of_atoms": 0.2, "formation_energy_eV_per_atom": -0.047, "structure_is_from": "the Materials Project"}, {"formula": "Ag", "share_of_atoms": 0.05}], "energy_above_that_mixture_meV_per_atom": 420}, "structure": {"cell": {"a": 6.708, "b": 8.426, "c": 16.798, "beta": 94.7}, "sites": [["Ag", "4e", 0.2013, 0.1479, 0.4257], ["C", "4e", 0.0121, 0.1251, 0.147], ["C", "4e", 0.024, 0.5195, 0.6071], ["C", "4e", 0.0662, 0.7407, 0.8933], ["C", "4e", 0.0857, 0.1362, 0.227], ["C", "4e", 0.3159, 0.5158, 0.0966], ["C", "4e", 0.3716, 0.5222, 0.1777], ["C", "4e", 0.4415, 0.235, 0.5924], ["C", "4e", 0.4652, 0.1111, 0.712], ["C", "4e", 0.4758, 0.1225, 0.0434], ["N", "4e", 0.0351, 0.6407, 0.5743], ["N", "4e", 0.1292, 0.6291, 0.9273], ["N", "4e", 0.153, 0.1458, 0.2928], ["N", "4e", 0.3496, 0.1136, 0.5538], ["N", "4e", 0.4577, 0.1404, 0.9636], ["N", "4e", 0.482, 0.0147, 0.919], ["N", "4e", 0.5017, 0.2402, 0.6697], ["H", "4e", 0.241, 0.6136, 0.0645], ["H", "4e", 0.3444, 0.625, 0.2137], ["H", "4e", 0.4896, 0.6133, 0.7243]], "relaxed_in": "r²SCAN+rVV10", "before_relaxation": {"source": "a measured one from the Crystallography Open Database", "space_group": "P2_1/c", "cell": {"a": 6.917, "b": 8.546, "c": 16.917, "beta": 95.35}, "sites": [["Ag", "4e", 0.2018, 0.139, 0.4243], ["C", "4e", 0.0146, 0.1175, 0.1469], ["C", "4e", 0.0244, 0.5252, 0.6063], ["C", "4e", 0.0659, 0.7493, 0.8929], ["C", "4e", 0.0842, 0.1296, 0.2261], ["C", "4e", 0.3162, 0.5088, 0.0977], ["C", "4e", 0.3718, 0.5127, 0.1784], ["C", "4e", 0.4379, 0.2386, 0.5921], ["C", "4e", 0.4625, 0.1189, 0.7117], ["C", "4e", 0.4721, 0.1198, 0.0426], ["N", "4e", 0.0323, 0.6447, 0.5743], ["N", "4e", 0.1311, 0.6388, 0.9253], ["N", "4e", 0.1502, 0.1391, 0.2921], ["N", "4e", 0.3474, 0.1179, 0.5535], ["N", "4e", 0.4543, 0.1384, 0.9635], ["N", "4e", 0.4841, 0.0145, 0.9192], ["N", "4e", 0.4984, 0.2469, 0.669], ["H", "4e", 0.2545, 0.5978, 0.073], ["H", "4e", 0.3486, 0.602, 0.2095], ["H", "4e", 0.4988, 0.619, 0.733]]}}, "measured": ["Measured at 123 K: a = 6.917 Å, b = 8.546 Å, c = 16.917 Å and β = 95.35° (Chainok et al., CrystEngComm, 2012; COD 7207883). The relaxed volume is 5.0% smaller. In the measured cell, the relaxed fractional coordinates put every atom but H within 0.10 Å of its measured place, and every H within 0.22 Å. A measured place of H is often rough, above all where it was found with X-rays, which hardly see H and put it too near the atom that it is bonded to."], "notes_on_the_results": {"notes": ["DFT reaches this structure both by itself and after a learned potential has taken the relaxation's first steps. No distortion of lower symmetry was looked for, except any that an order of spins or orbitals brings, so the crystal may be unstable against one.", "The strongest bonds, judged by their lengths, form layers, and the shortest contact between those is H–H at 2.41 Å. Between atoms other than H it is C–N at 3.18 Å.", "No moments survive from a start with parallel spins.", "The band gap is direct, at Γ. The conduction bands are as low at the zone-boundary point k = (0.5, 0, 0), to within 0.01 eV. Here k is in the reciprocal axes of the conventional cell.", "At its size, the gap in r²SCAN+rVV10 is typically 20 to 40% too narrow, by our tests, and can be under half the real one."]}, "run_times": {"relaxation_and_ground_state": ["The learned potential PET-MAD, first guess at the structure, which DFT may not use (80 atoms): 55 s on 4 vCPUs (AMD EPYC).", "r²SCAN+rVV10 single point, 4 runs (80 atoms): from 16 s (12 k-points, spin-polarised) to 33 s (64 k-points) on 16 vCPUs (AMD EPYC), summing to 1.8 min.", "r²SCAN+rVV10 relaxation, 5 runs (80 atoms): from 22 s (12 k-points, 7 steps) to 80 s (24 k-points, 14 steps) on 16 vCPUs (AMD EPYC), summing to 3.1 min.", "r²SCAN+rVV10 single point with band energies, 2 runs (80 atoms, 24 k-points): 32 s (bands at 31 k-points) and 55 s (bands at 70 k-points) on 16 vCPUs (AMD EPYC).", "Together these used 1.7 vCPU-hours."]}}